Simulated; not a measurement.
{"formula": "TiTa2Ir9", "space_group": "P4/mmm", "property": "Bader charges", "method": {"name": "r²SCAN, with Bader's analysis of the density", "program": "our DFT code", "known_error": "In our tests on over 100 crystals, our DFT code's and VASP's mean charges of an element differed by 0.01 e in the median, and by about 0.3 e at most, in perchlorates, where our DFT code's match a calculation with all the electrons."}, "notes": ["A Bader charge is not an oxidation state: in a salt it's usually smaller, and in an alloy it also counts how the atoms share the space.", "Our own script averages the atoms' charges, and gives any maximum of the density on a bond between two like atoms of a non-metal or metalloid to those atoms.", "Electrons between the atoms, as in an electride, count as an atom's unless the density has a maximum there.", "The values leave out spin–orbit coupling."], "values": {"mean_charges_e": {"Ti": 1.65, "Ta": 1.79, "Ir": -0.58}, "mean_basin_volumes_Å3": {"Ti": 8.4, "Ta": 11.0, "Ir": 16.1}}, "structure": {"cell": {"a": 3.884, "c": 11.641}, "sites": [["Ti", "1a", 0, 0, 0], ["Ta", "2g", 0, 0, 0.3303], ["Ir", "1c", 0.5, 0.5, 0], ["Ir", "2e", 0, 0.5, 0.5], ["Ir", "2h", 0.5, 0.5, 0.3331], ["Ir", "4i", 0, 0.5, 0.1654]], "relaxed_in": "r²SCAN", "starting_structure": "a calculated one from the Alexandria database"}, "ground_state": {"method": "r²SCAN", "program": "our DFT code", "energy_above_hull_meV_per_atom": 0, "magnetic_order": "none"}, "run_times": {"this_property": ["Our DFT code, r²SCAN single point with Bader charges (12 atoms, 486 k-points): 41 s on 4 vCPUs (AMD EPYC)."]}}